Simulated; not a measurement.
{"formula": "GeI2", "space_group": "P-3m1", "property": "relaxed structure and ground state", "method": {"name": "vdW-DF3-opt2", "program": "VASP 6.6.1", "in_general": "The crystal is relaxed with density functional theory in VASP, a plane-wave PAW code, using vdW-DF3-opt2, a nonlocal van der Waals functional, with spin. DFT starts from a learned potential's guess (PET-MAD or PET-OMat) where that lies near the starting structure, and from the starting structure too where the guess goes far. A few collinear magnetic orders are tried wherever a moment survives, and the relaxation keeps the starting symmetry unless such an order lowers it. All this is at 0 K, for perfectly ordered crystals, without zero-point energy, spin–orbit coupling or a Hubbard U. VASP gives the energies, forces and stresses, and our own optimiser moves the atoms and the cell, with the stress corrected for the finite cutoff.", "caveats": ["Spin–orbit coupling, which is left out, may narrow this gap. In our tests on 207 iodides, pooled over methods from PBE and r²SCAN to hybrids and G₀W₀, it took 0.2 eV off the gap in the median, and up to 0.5."]}, "values": {"volume_Å3_per_atom": 35.24, "density_g_per_cm3": 5.13, "formation_energy_eV_per_atom": -0.343, "band_gap_eV": 1.86, "least_direct_gap_eV": 1.86, "magnetic_order": "none"}, "structure": {"cell": {"a": 4.228, "c": 6.829}, "sites": [["Ge", "1a", 0, 0, 0], ["I", "2d", "1/3", "2/3", 0.2585]], "relaxed_in": "vdW-DF3-opt2", "starting_structure": "a calculated one from the Materials Cloud three-dimensional crystals database, as copied in the data set Massive Atomic Diversity", "before_relaxation": {"space_group": "P-3m1", "cell": {"a": 4.191, "c": 6.873}, "sites": [["Ge", "1a", 0, 0, 0], ["I", "2d", "1/3", "2/3", 0.252]]}}, "notes_on_the_results": {"notes": ["Relaxed GeI₂: space group P-3m1, 3 atoms in the primitive cell, 35.24 Å³ per atom, 5.13 g/cm³", "Neighbours: Ge has 6 I at 3.01 Å [GeI₆ octahedron]. I has 3 Ge at 3.01 Å.", "The strongest bonds, judged by their lengths, form layers, and the shortest contact between those is I–I at 4.10 Å.", "Formation energy: −0.343 eV per atom, from Ge (space group Fd-3m) and solid I₂ (space group Cmce).", "Magnetism: no moments survive from a start with parallel spins.", "Band gap (vdW-DF3-opt2): 1.86 eV, direct, at A. Spin–orbit coupling, which is left out, may narrow this gap. In our tests on 207 iodides, pooled over methods from PBE and r²SCAN to hybrids and G₀W₀, it took 0.2 eV off the gap in the median, and up to 0.5."]}, "run_times": {"this_calculation": ["VASP, vdW-DF3-opt2 single point (3 atoms, 75 k-points, spin-polarised, light settings): 44 s on 16 vCPUs (AMD EPYC).", "The learned potential PET-OMat, finite-difference Hessian to precondition DFT's relaxation, 2 runs (3 atoms): 10 to 11 s each on 4 vCPUs (AMD EPYC).", "VASP, vdW-DF3-opt2 relaxation, 2 runs (3 atoms): 59 s (240 k-points, 3 steps) and 70 s (75 k-points, 5 steps) on 16 vCPUs (Intel Xeon).", "VASP, vdW-DF3-opt2 single point with band energies, 2 runs (3 atoms, 144 k-points): 24 s (bands at 19 k-points) and 47 s (bands at 145 k-points) on 16 vCPUs (Intel Xeon).", "Together these used 66 vCPU-minutes."]}}